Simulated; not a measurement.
{"formula": "YIr3P2", "space_group": "C2/m", "property": "Mössbauer parameters", "of": {"nucleus": "193Ir"}, "method": {"name": "r²SCAN", "program": "dft", "known_error": "These runs use's own PAW data, which differ from the ground state's."}, "notes": ["Spin–orbit coupling is left out, which can move the gradients at and beside Ir. In our tests it moved some heavy elements' by next to nothing, and Bi's in Bi₂Se₃ by over half.", "Where the asymmetry is near 1, the signs and Vzz's axis say little."], "values": {"sites": {"Ir1": {"isomer_shift_mm_per_s": -0.66, "quadrupole_splitting_mm_per_s": -2.62, "Vzz_1e21_V_per_m2": -15.3, "asymmetry": 0.84, "Vzz_axis": "at 23° to its shortest bond (to P)"}, "Ir2": {"isomer_shift_mm_per_s": -0.43, "quadrupole_splitting_mm_per_s": -0.95, "Vzz_1e21_V_per_m2": -6.05, "asymmetry": 0.33, "Vzz_axis": "at 60° to its shortest bond (to P)"}, "Ir3": {"isomer_shift_mm_per_s": -0.62, "quadrupole_splitting_mm_per_s": 0.92, "Vzz_1e21_V_per_m2": 5.66, "asymmetry": 0.58, "Vzz_axis": "along b"}, "Ir4": {"isomer_shift_mm_per_s": -0.59, "quadrupole_splitting_mm_per_s": 1.33, "Vzz_1e21_V_per_m2": 8.21, "asymmetry": 0.54, "Vzz_axis": "along b"}, "Ir5": {"isomer_shift_mm_per_s": -0.68, "quadrupole_splitting_mm_per_s": -2.09, "Vzz_1e21_V_per_m2": -13.6, "asymmetry": 0.01, "Vzz_axis": "towards a neighbouring P"}}, "mean_isomer_shift_mm_per_s": -0.59}, "structure": {"cell": {"a": 15.784, "b": 3.869, "c": 9.68, "beta": 107.29}, "sites": [["Y", "2a", 0, 0, 0], ["Y", "4i", 0.1518, 0, 0.6899], ["Ir", "2d", 0, 0.5, 0.5], ["Ir", "4i", 0.0411, 0, 0.3195], ["Ir", "4i", 0.2263, 0, 0.3951], ["Ir", "4i", 0.3257, 0, 0.0558], ["Ir", "4i", 0.3674, 0, 0.7914], ["P", "4i", 0.2028, 0, 0.137], ["P", "4i", 0.3641, 0, 0.5491], ["P", "4i", 0.4606, 0, 0.2218]], "relaxed_in": "r²SCAN", "starting_structure": "a calculated one from the Alexandria database"}, "ground_state": {"method": "r²SCAN", "program": "dft", "energy_above_hull_meV_per_atom": 20, "magnetic_order": "none"}, "notes_on_the_results": {"notes": ["The parameters are for atoms at rest. Velocities are for the γ ray of 73 keV. The splitting has the sign of eQVzz, for the ground level's tabulated quadrupole moment Q of +751 mb (Stone, IAEA, INDC(NDS)-0833, 2021). A site's number counts its element's sites in the structure's order.", "By Löwdin's projections in the DFT code, Ir1's d orbitals hold 8.05 electrons, and dxy + dx²−y² − (dxz + dyz)/2 − dz² is +0.05, with z along the axis of Vzz; Ir4's d orbitals hold 8.15 electrons, and dxy + dx²−y² − (dxz + dyz)/2 − dz² is −0.29, with z along the axis of Vzz; Ir5's d orbitals hold 8.06 electrons, and dxy + dx²−y² − (dxz + dyz)/2 − dz² is −0.01, with z along the axis of Vzz. These counts move charge from anions to cations, so they compare only between sites with like neighbours, and to about 0.03 electron. A positive imbalance makes Vzz more positive, but uneven p orbitals, which aren't counted, often outweigh it.", "The isomer shift is against Ir metal, from the density at the nucleus by a straight line that is fitted to the measured shifts of 7 sites. So few sites make the known error itself unsure, and five of them are complex ions, which we calculated in salts of our own choice.", "The remaining notes are on the crystal's structure and ground state.", "Another structure of this formula, one built by analogy with a form of YCo₃P₂, in space group Pmmn, lies 8 meV per atom below the crystal."]}, "run_times": {"this_property": ["r²SCAN single point with electric field gradients (18 atoms, 768 k-points): 1.9 min on 16 vCPUs (Intel Xeon).", "r²SCAN single point with electric field gradients on a coarser k-mesh as a check (18 atoms, 375 k-points): 3.2 min on 4 vCPUs (Intel Xeon).", "r²SCAN single point (18 atoms, 375 k-points): 33 s on 16 vCPUs (AMD EPYC).", "Together these used 53 vCPU-minutes."]}}